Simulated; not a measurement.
{"formula": "Sr3Ni2Zn2As4", "space_group": "P-3m1", "property": "magnetic moments under pressure", "method": {"name": "r²SCAN, from cells of slightly less and more volume with the shape and atoms relaxed, at 0 K", "program": "dft", "known_error": "In our tests of r²SCAN on three strongly magnetic metals, the net moment's fall with pressure was within 12% of the measured one in two of them, but three times too small in YFe₂, and in 29 crystals whose d ln m/d ln V was 1 or more, another meta-GGA found no magnetic order in half, and typically differed by a factor of two in the rest."}, "caution": "The crystal's structure or ground state is in some doubt; see the notes after the results.", "structure": {"cell": {"a": 4.126, "c": 16.288}, "sites": [["Sr", "1a", 0, 0, 0], ["Sr", "2c", 0, 0, 0.2737], ["Ni", "2d", "1/3", "2/3", 0.1369], ["Zn", "2d", "1/3", "2/3", 0.5571], ["As", "2d", "1/3", "2/3", 0.3973], ["As", "2d", "1/3", "2/3", 0.8626]], "relaxed_in": "r²SCAN", "starting_structure": "a calculated one from the Alexandria database"}, "values": {"log_moment_slope_with_log_volume": 1.02, "hydrostatic_bulk_modulus_GPa": 67.8}, "ground_state": {"method": "r²SCAN", "program": "dft", "energy_above_hull_meV_per_atom": 57, "magnetic_order": "ferromagnetic", "kind_of_order_is_decided_in_this_method": false}, "notes_on_the_results": {"notes": ["With 2% less and more volume (steps of 0.02 in ln V), and the shape and atoms relaxed, in the same magnetic order, the pressure changes by +1.41 and −1.30 GPa, which is a bulk modulus of 67.8 GPa. Each 1% of volume changes a by 0.29% and c by 0.43%.", "The integral of the spin density's size, which is 0.05 μB per atom, changes by −1.86% when squeezed and by +2.22% when stretched, so d ln m/d ln V is 1.02. The net moment changes by −0.008 and +0.010 μB per formula unit.", "The remaining notes are on the crystal's structure and ground state.", "The magnetic order is undecided, since the lowest states are too close to rank with confidence. DFT often gives a metal weak moments that the real one lacks, so this one's may not be real."]}, "run_times": {"this_property": ["r²SCAN relaxation in a fixed cell, 5 runs (11 atoms, 441 k-points, spin-polarised): from 15 s (2 steps) to 33 s (4 steps) on 16 vCPUs (AMD EPYC), summing to 1.8 min."]}}